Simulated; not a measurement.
{"formula": "Cd2TeS", "space_group": "P3m1", "property": "band gap under pressure", "method": {"name": "r²SCAN+rVV10, from cells of slightly less and more volume with the shape and atoms relaxed, at 0 K", "program": "dft", "known_error": "In our tests of r²SCAN on nine mostly stiff crystals without moments, the gap's dE/d ln V was on average 1.0 eV from the measured one and its dE/dP 7 meV per GPa, though a soft crystal's error per GPa can be many times that."}, "notes": ["The remaining notes are on the crystal's structure and ground state.", "The ground state's two gaps alone don't show whether spin–orbit coupling has inverted the bands.", "With spin–orbit coupling a gap in r²SCAN+rVV10 is usually too narrow, unless the bands are inverted, so it needn't be nearer the real one than the gap without."], "caution": "Some of these results are doubtful; see the notes after them.", "structure": {"cell": {"a": 4.366, "c": 7.169}, "sites": [["Cd", "1a", 0, 0, 0], ["Cd", "1b", "1/3", "2/3", 0.447], ["Te", "1a", 0, 0, 0.6059], ["S", "1b", "1/3", "2/3", 0.0943]], "relaxed_in": "r²SCAN+rVV10", "starting_structure": "a calculated one from the Materials Project"}, "values": {"gap_slope_with_pressure_meV_per_GPa": 14.0, "gap_slope_with_log_volume_eV": -0.7, "least_direct_gap_slope_with_log_volume_eV": -0.7, "hydrostatic_bulk_modulus_GPa": 49.9}, "ground_state": {"method": "r²SCAN+rVV10", "program": "dft", "energy_above_hull_meV_per_atom": 52, "band_gap_eV": 0.45, "band_gap_with_spin_orbit_eV": 0.19, "magnetic_order": "none"}, "notes_on_the_results": {"notes": ["With 2% less and more volume (steps of 0.02 in ln V), and the shape and atoms relaxed, the pressure changes by +1.04 and −0.95 GPa, which is a bulk modulus of 49.9 GPa. Each 1% of volume changes a by 0.36% and c by 0.29%.", "The r²SCAN+rVV10 gap changes by +14 meV when squeezed and by −14 meV when stretched, so dE/d ln V is −0.70 eV and dE/dP is 14.0 meV per GPa.", "The gap stays direct, so the least direct gap has nearly the same slope.", "A slope of under 1 eV in the volume is within the method's error, so even its sign is unsure.", "Spin–orbit coupling more than halves the gap in r²SCAN+rVV10, so these values, which leave it out, may be far off.", "The remaining notes are on the crystal's structure and ground state.", "Another structure of this formula, one from Alexandria in space group I-42d, lies 33 meV per atom below the crystal.", "In r²SCAN+rVV10, a gap as narrow as this crystal's is often half the real one, or less."]}, "run_times": {"this_property": ["r²SCAN+rVV10 relaxation in a fixed cell, 5 runs (4 atoms, 450 k-points): from 12 s (1 step) to 21 s (4 steps) on 4 vCPUs (AMD EPYC), summing to 80 s.", "r²SCAN+rVV10 single point with band energies, 3 runs (4 atoms, 240 k-points, bands at 46 k-points): 9 s each on 4 vCPUs (AMD EPYC), summing to 27 s.", "Together these used 7.1 vCPU-minutes."]}}